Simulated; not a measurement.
{"formula": "Zr2Rh5In", "space_group": "Pbam", "property": "plasma frequency and Fermi velocity", "method": {"name": "r²SCAN", "program": "The DFT code and BoltzTraP2 26.3.1", "known_error": "In our tests on 28 metals, its plasma frequencies missed the measured ones by 13% in the median and were mostly too high, most of all in the magnets Fe and FeSn, at 1.7 and 2.6 times the measured."}, "notes": ["BoltzTraP2 interpolated the bands from 972 irreducible k-points. The sums over the Fermi surface are at 300 K, without spin–orbit coupling. The plasma frequency is Drude's, unscreened. All electrons are taken to have one mean free path λ, which isn't calculated. Correlations that make electrons heavier are left out."], "structure": {"cell": {"a": 5.586, "b": 11.124, "c": 4.111}, "sites": [["Zr", "4g", 0.1918, 0.1393, 0], ["Rh", "2b", 0, 0, 0.5], ["Rh", "4g", 0.2125, 0.3812, 0], ["Rh", "4h", 0.0505, 0.7509, 0.5], ["In", "2d", 0, 0.5, 0.5]], "relaxed_in": "r²SCAN", "starting_structure": "a calculated one from the Alexandria database"}, "values": {"plasma_frequency_eV": 3.18, "rms_fermi_velocity_1e5_m_per_s": 3.3, "resistivity_times_mean_free_path_1e-16_ohm_m2": 17.8, "lowest_plasma_frequency_eV": 2.8, "highest_plasma_frequency_eV": 3.6, "resistivity_times_mean_free_path_along_best_axis_1e-16_ohm_m2": 14.1, "resistivity_times_mean_free_path_along_worst_axis_1e-16_ohm_m2": 25.3}, "ground_state": {"method": "r²SCAN", "program": "dft", "energy_above_hull_meV_per_atom": 0, "magnetic_order": "none"}, "notes_on_the_results": {"notes": ["The plasma frequency is 3.60 eV along a, 3.10 along c and 2.80 along b, with a root mean square of 3.18. On their own k-mesh, these sums have 0.57 states per eV and atom at the Fermi level.", "The resistivity times λ is 14.1 × 10⁻¹⁶ Ω m² along a, 17.1 along c and 25.3 along b, with a harmonic mean of 17.8."]}, "run_times": {"this_property": ["r²SCAN single point with band energies, 8 runs (16 atoms, 180 k-points): from 13 s (bands at 64 k-points) to 52 s (bands at 320 k-points) on 16 vCPUs (AMD EPYC), summing to 4.0 min.", "BoltzTraP2, band interpolation and Boltzmann transport, 4 runs (16 atoms, 8 bands): from 3 s (64 irreducible k-points) to 6 s (972 irreducible k-points) on 4 vCPUs (AMD EPYC), summing to 15 s.", "Together these used 66 vCPU-minutes."]}}